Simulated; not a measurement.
{"formula": "KEr(SO4)2", "space_group": "P2_1/c", "property": "Bader charges", "method": {"name": "r²SCAN, with Bader's analysis of the density", "program": "our DFT code", "known_error": "In our tests on ten compounds of lanthanides with 4f in the core, our DFT code's charge on the lanthanide was 0.03 to 0.08 e higher than VASP's, and no other element's differed by more."}, "notes": ["A Bader charge is not an oxidation state: in a salt it's usually smaller, and in an alloy it also counts how the atoms share the space.", "Our own script averages the atoms' charges, and gives any maximum of the density on a bond between two like atoms of a non-metal or metalloid to those atoms.", "The remaining notes are on the crystal's structure and ground state.", "Er is calculated as trivalent, with its 4f electrons held in the core, so their moment and levels are left out. Its PAW file is pslibrary's, regenerated with an added f projector that was set by agreement with VASP.", "The gap in r²SCAN is usually too narrow, but the 4f levels that are left out, above all Pr's and Tb's, can really lie inside a wide gap, and make the real one narrower still."], "caution": "The crystal's structure or ground state is in some doubt; see the notes after the results.", "structure": {"cell": {"a": 5.424, "b": 13.317, "c": 10.005, "beta": 119.7}, "sites": [["K", "4e", 0.08, 0.087, 0.3345], ["Er", "4e", 0.4115, 0.65, 0.6941], ["S", "4e", 0.1418, 0.6619, 0.8942], ["S", "4e", 0.3279, 0.1158, 0.0765], ["O", "4e", 0.0255, 0.0973, 0.9669], ["O", "4e", 0.0835, 0.7326, 0.7691], ["O", "4e", 0.1147, 0.1014, 0.6426], ["O", "4e", 0.2425, 0.7099, 0.0442], ["O", "4e", 0.3664, 0.5931, 0.9018], ["O", "4e", 0.3556, 0.2137, 0.1517], ["O", "4e", 0.4381, 0.0353, 0.1933], ["O", "4e", 0.4894, 0.1175, 0.9934]], "relaxed_in": "r²SCAN", "starting_structure": "a calculated one from the Materials Project"}, "values": {"mean_charges_e": {"K": 0.9, "Er": 2.36, "S": 4.11, "O": -1.44}, "mean_basin_volumes_Å3": {"K": 19.7, "Er": 12.3, "S": 3.3, "O": 14.8}}, "ground_state": {"method": "r²SCAN", "program": "our DFT code", "energy_above_hull_meV_per_atom": 0, "magnetic_order_without_4f_moments": "none"}, "notes_on_the_results": {"notes": ["The remaining notes are on the crystal's structure and ground state.", "Learned potentials relaxed some other structures of this formula and put them higher, and DFT didn't calculate them, so one may still be lower."]}, "run_times": {"this_property": ["Our DFT code, r²SCAN single point with Bader charges (48 atoms, 60 k-points): 51 s on 16 vCPUs (AMD EPYC)."]}}